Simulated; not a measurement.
{"material": "amorphous As₃₈Te₆₂", "nominal_atomic_percent": {"As": 38.0, "Te": 62.0}, "how_its_cells_were_made": "A learned potential (a NEP) cooled 6 melts of about 100 atoms (starting temperature 1200 K) at 0.7 K/ps, under 0.3 GPa, and another, PET-MAD, annealed them. VASP, in r²SCAN+rVV10 without spin, then relaxed each glass's atoms and volume at 0 K. The melts were cooled under a load, which was chosen to bring six trial glasses near their measured densities. So fast a quench leaves more disorder than a real glass has, and the composition may really crystallise or unmix.", "cell": "Number 1 of 6. One cell's values scatter about the glass's.", "atoms_in_the_cell": {"As": 38, "Te": 62}, "structure": {"method": "A learned potential's quench, last relaxed in r²SCAN+rVV10 by our DFT code.", "cubic_cell_side_angstrom": 14.856, "positions_angstrom": {"As": [[10.74, 11.69, 8.22], [8.87, 11.91, 12.44], [4.76, 11.31, 3.21], [2.58, 6.31, 9.11], [10.35, 6.39, 9.39], [7.44, 5.34, 4.07], [12.79, 9.39, 2.87], [9.89, 5.16, 4.54], [3.74, 14.75, 9.66], [1.28, 9.92, 2.16], [5.15, 13.5, 4.32], [13.81, 0.42, 5.38], [10.99, 12.13, 0.01], [12.62, 5.41, 9.44], [13.98, 8.9, 14.62], [6.4, 4.1, 13.64], [8.82, 0.13, 4.13], [6.86, 11.99, 13.87], [9.75, 0.76, 6.38], [0.39, 6.03, 6.82], [10.48, 6.6, 2.66], [13.95, 6.92, 10.88], [7.18, 7.49, 2.9], [3.73, 13.37, 6.36], [2.56, 2.01, 10.28], [13.58, 12.19, 5.39], [8.1, 4.32, 11.87], [2.78, 4.13, 4.44], [2.76, 10.21, 0.11], [0.42, 0.16, 7.38], [4.79, 4.52, 5.92], [0.15, 2.13, 4.0], [0.38, 1.24, 11.19], [9.04, 9.45, 12.35], [3.65, 4.19, 8.13], [3.79, 2.3, 12.43], [7.58, 10.64, 0.95], [7.63, 3.86, 2.1]], "Te": [[10.71, 7.76, 7.14], [14.49, 8.53, 8.93], [7.04, 1.67, 14.48], [9.62, 9.16, 0.06], [10.93, 12.39, 5.67], [1.39, 6.38, 1.04], [3.76, 12.52, 1.08], [1.49, 10.19, 10.68], [6.81, 8.84, 5.12], [7.98, 5.74, 0.07], [14.37, 12.55, 7.9], [4.88, 8.58, 14.85], [10.25, 3.32, 2.68], [6.72, 1.73, 4.1], [11.82, 14.59, 14.31], [12.65, 3.71, 11.52], [10.15, 2.87, 12.85], [4.03, 6.33, 11.28], [4.54, 4.34, 1.93], [11.96, 2.18, 5.94], [13.76, 1.57, 9.01], [13.68, 3.08, 0.13], [0.55, 13.47, 11.07], [13.09, 6.34, 2.69], [9.8, 3.84, 8.74], [12.96, 5.59, 5.66], [13.89, 9.6, 5.27], [8.93, 12.89, 1.45], [8.95, 9.71, 8.08], [12.6, 12.14, 2.22], [7.55, 12.77, 5.03], [0.97, 4.95, 10.72], [2.54, 10.54, 4.38], [3.1, 12.23, 12.01], [11.39, 9.33, 11.13], [1.3, 7.84, 13.52], [10.28, 9.12, 3.65], [5.59, 0.61, 11.49], [2.62, 1.17, 4.01], [0.59, 12.4, 1.52], [13.87, 0.96, 1.93], [6.75, 6.03, 8.22], [7.19, 12.02, 10.38], [8.88, 13.55, 8.73], [6.28, 7.7, 10.33], [9.74, 0.7, 10.89], [4.81, 7.18, 6.37], [7.25, 2.68, 9.97], [1.51, 3.75, 0.15], [5.02, 0.54, 7.46], [1.81, 6.85, 4.83], [13.21, 10.61, 12.76], [8.14, 2.89, 6.46], [1.46, 3.44, 6.82], [12.17, 14.29, 11.61], [4.64, 1.3, 1.32], [4.59, 7.16, 2.53], [2.83, 9.73, 8.2], [5.36, 10.3, 12.42], [4.95, 11.4, 7.69], [12.39, 6.9, 14.6], [2.73, 0.61, 14.17]]}}, "density": {"method": "The volume that VASP's r²SCAN+rVV10 gave after the learned potential's quench.", "known_error": "It was about 4% under the measured density in 32 chalcogenide glasses and films.", "g_per_cm3": 5.45}, "thermal_conductivity": {"method": "Calculated by the harmonic theory of Allen and Feldman, in r²SCAN+rVV10 without spin, by our plane-wave PAW DFT code. That relaxed the cell's atoms again at its volume, to 0.003 eV/Å, and found its force constants by perturbation theory, at 300 eV and Γ. They were interpolated to 4×4×4 wavevectors, with the long-ranged forces of the Born charges. A mode's diffusivity sums its couplings to the others by the heat flux, and we gave that sum's delta function a Gaussian's standard deviation of 0.29 meV, which is four spacings of the lower half of the modes. The modes have Bose–Einstein statistics, and the structure is frozen at every temperature. Anharmonicity, the long free paths of sound waves, any electrons' heat and a film's interfaces are left out.", "known_error": "It usually reads low, and it failed its check on changes. For about 35 chalcogenide glasses and films at room temperature, it gave a median of about 0.75 of the measured value, and 0.6 to 1.15 for eight in ten. Most bulk selenides read about 0.7, as did Ge₂Sb₂Te₅, the best-measured film, while one laboratory's films and two Te-rich glasses mostly read high. It followed the changes among bulk Ge–Ga–Se glasses, but among like tellurides it did worse than assuming none. Other temperatures are unchecked, and many such glasses soften or crystallise below 600 K.", "at_300_k_w_per_m_k": 0.145, "along_x_y_and_z_at_300_k_w_per_m_k": [0.155, 0.137, 0.143], "by_temperature_w_per_m_k": {"100 K": 0.136, "150 K": 0.141, "200 K": 0.143, "250 K": 0.144, "300 K": 0.145, "400 K": 0.145, "500 K": 0.146, "600 K": 0.146}}, "dielectric_response": {"method": "Perturbation theory in r²SCAN+rVV10 by our DFT code, on one shifted k-point, with the ions' part from the harmonic modes at Γ. One soft mode can dominate that part in a cell.", "known_error": "These weren't checked against measurements, and defect levels in a quenched cell's gap can inflate them. In 99 chalcogenide cells the electronic constant was a median 6% above that of a method in VASP, and the static one 9%. In this cell, the program warned that the k-points may be too few for this response.", "electronic_dielectric_constant": 19.8, "static_dielectric_constant": 42.4, "mean_born_charges_e": {"As": 0.97, "Te": -0.59}}, "run_times": ["r²SCAN+rVV10 relaxation, perturbation theory with a field and Allen–Feldman sums in our DFT code (100 atoms): 3,227 s on 16 vCPUs (AMD EPYC)."]}